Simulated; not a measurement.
{"material": "amorphous SiO₂/largely crystalline HfO₂ with an oxide layer of 50% Be and 50% In", "family": "dipole layers between amorphous silica and largely crystalline hafnia", "design": {"dopant": "Be", "codopant": "In", "share": 50}, "added_cations_1e14_per_cm2": {"Be": 3.63, "In": 3.63}, "method": "Learned potentials made this structure. NEP89 quenched the two films, and PET-MAD relaxed them, and then, with every mass set to 25 u, melted the middle of the stack at 5000 K, held it at 3200 K for 4.5 ps, cooled it to 1400 K in 9 ps and then to 100 K, and relaxed it. r²SCAN at 500 eV (PAW, Γ point, dipole correction) then relaxed it for up to 12 steps, towards 0.12 eV/Å. Atoms tagged 0 stayed where the potentials put them, and those tagged 2 moved as one body. The undoped stacks' and crystalline oxides' values were calculated beforehand in the DFT code, with the same PAW files. A threshold shift is the vacuum step of a blank, which is the same stack with a layer of HfO₂, less this stack's.", "check_against_measurements": "This method missed its check: for six elements, differences between mean shifts were 0.32 V off, where 0.25 was allowed and predicting no change gives 0.44. That supports a large change's direction, and not its size. The other quantities are unchecked. No measured shift was compared for Be. No measured shift was compared for In.", "limits": "There is no silicon channel, gate metal or fixed charge, and the layer was put at the interface by hand. The potentials have no explicit long-range electrostatics. PET-MAD's energies favour large dipoles more than r²SCAN's do, so it probably exaggerates differences between layers. The slab's free faces can set its gap. The melt's height is fixed by an assumed volume for each oxide, which the added thickness mostly repeats.", "note": "This is one small glass. Its step scatters from glass to glass by 0.6 to 1.2 V, depending on the layer, so only the mean of many is a prediction. A state's shares are as the DFT code divides it among the atoms, and another division would give other shares.", "zero_of_the_shifts": "The blank only adds HfO₂ to HfO₂, which should shift nothing, yet its vacuum step lies 0.26 ± 0.05 V from that of the stack with no layer, for an unknown cause. So the zero of these shifts is unsure by about that much, and those from the blank were mostly more negative than the measured ones. This layer's mean shift is negative from the blank and positive from the stack with no layer, so the calculation doesn't show which way it moves a threshold.", "threshold_shift_of_all_cells_V": {"mean": -0.078, "standard_error": 0.077, "cells": 125, "mean_from_the_stack_with_no_layer": 0.182}, "r2SCAN": {"vacuum_step_hafnia_less_silica_eV": 0.607, "slab_gap_eV": 2.327, "highest_filled_state_shares": {"O": 0.95, "Si": 0.0, "Hf": 0.05, "Be": 0.0, "In": 0.0}, "lowest_empty_state_shares": {"O": 0.58, "Si": 0.02, "Hf": 0.08, "Be": 0.01, "In": 0.31}, "threshold_shift_V": -2.156, "largest_force_left_eV_per_angstrom": 0.051, "dopants": {"Be": {"effective_coordination_number": 3.59, "oxygen_bond_angstrom": 1.614, "share_of_its_oxygens_on_Si": 0.62, "share_of_its_oxygens_on_Hf": 0.69}, "In": {"effective_coordination_number": 4.76, "oxygen_bond_angstrom": 2.132, "share_of_its_oxygens_on_Si": 0.2, "share_of_its_oxygens_on_Hf": 0.87}}, "Si_O_Si_bridges": 40, "oxygens_on_one_Si": 16, "O_O_bonds": 0}, "structure_from_the_learned_potentials": {"cell_angstrom": [10.5, 10.5, 29.0], "elements": "O O Si O O O O O O O Si O O O Si Si O O Si Si O O Si Si O O Si O Si Si O Si Si Si Si Si O Si Si O Si O Si O O O O O Si O O O O O O Si O O O O O O O Si O O Si O O O O O Hf O O Hf O O O O O Hf Hf Hf O Hf O O O O Hf O O O Hf O O Hf Hf O O O O O O O Hf O O O Hf Hf Hf O O O O O O O O Hf O O O Hf Hf Hf O Hf O Hf O O Hf O O O O Hf Hf Hf O O O Be O In Be In In O O Be In O Be O O O O O", "tags": "010111010010110100001001011111000111000000000101000011110111110111111000211212212211112222212211112211211212211121122121221121121222211211221221111111111111111111", "positions_angstrom": [[8.918, 8.432, 8.648], [6.698, 9.49, 15.378], [9.775, 1.052, 7.415], [7.732, 10.097, 10.424], [9.927, 8.725, 11.047], [5.576, 0.814, 11.43], [4.837, 8.443, 8.246], [9.015, 4.291, 12.071], [6.283, 1.078, 8.862], [0.777, 1.049, 6.828], [4.779, 6.26, 11.755], [5.702, 6.305, 5.818], [0.646, 0.487, 11.359], [4.95, 6.61, 10.22], [7.134, 6.383, 6.69], [0.249, 9.623, 12.086], [3.78, 4.45, 5.563], [2.109, 9.531, 5.703], [1.842, 8.138, 6.544], [5.511, 2.351, 8.217], [4.486, 10.087, 13.719], [2.535, 3.349, 7.517], [4.111, 5.93, 6.214], [8.878, 3.446, 10.725], [6.579, 3.515, 7.994], [1.68, 8.885, 12.358], [0.495, 1.505, 10.141], [3.769, 5.035, 11.918], [2.688, 8.207, 11.314], [8.554, 8.722, 10.188], [4.159, 5.885, 7.838], [8.142, 3.76, 7.716], [2.794, 3.078, 9.086], [3.618, 6.306, 15.486], [2.268, 5.209, 11.205], [7.796, 4.107, 16.984], [8.94, 2.442, 7.115], [2.239, 0.499, 6.401], [9.228, 8.556, 7.058], [8.087, 7.658, 6.288], [5.133, 6.892, 8.681], [8.111, 5.044, 6.691], [3.501, 2.99, 6.252], [4.367, 2.756, 9.286], [4.866, 2.257, 6.742], [10.398, 2.872, 10.649], [2.849, 6.98, 5.895], [6.17, 6.118, 12.506], [3.508, 9.333, 8.576], [3.264, 0.193, 7.682], [6.653, 6.576, 8.233], [2.259, 8.384, 8.113], [6.3, 8.655, 12.956], [2.081, 6.785, 10.814], [3.448, 4.856, 14.812], [5.058, 1.037, 12.95], [0.204, 7.961, 6.601], [2.281, 4.397, 9.84], [7.743, 2.238, 10.825], [3.969, 7.666, 12.272], [3.961, 2.186, 13.097], [2.895, 0.799, 17.928], [8.663, 4.085, 9.227], [6.858, 0.954, 10.4], [3.273, 9.265, 10.218], [6.878, 4.872, 18.083], [7.222, 7.376, 12.482], [1.976, 1.781, 9.582], [4.653, 7.43, 14.774], [9.102, 10.183, 6.806], [2.8, 1.732, 5.47], [9.939, 0.973, 9.035], [10.387, 8.076, 23.103], [5.156, 10.329, 19.826], [4.32, 3.937, 18.369], [6.886, 2.829, 23.106], [1.569, 5.548, 19.921], [1.64, 4.122, 23.478], [3.387, 1.353, 21.716], [6.418, 7.798, 18.549], [10.385, 9.328, 21.52], [3.387, 2.827, 23.104], [5.764, 7.886, 16.647], [0.197, 8.656, 19.572], [10.115, 7.6, 15.488], [8.997, 5.838, 15.085], [8.637, 1.683, 23.53], [3.387, 6.604, 21.718], [6.888, 6.603, 21.718], [8.635, 9.372, 23.478], [8.637, 5.491, 22.005], [8.619, 0.3, 19.847], [10.388, 6.606, 21.714], [1.636, 1.681, 23.528], [2.504, 3.371, 13.816], [9.25, 4.902, 17.225], [4.387, 9.23, 17.193], [0.081, 4.435, 19.027], [3.387, 8.077, 23.105], [5.136, 1.681, 23.529], [10.411, 9.744, 17.881], [2.203, 6.976, 15.73], [10.386, 1.355, 21.717], [4.368, 6.326, 16.971], [7.848, 2.494, 17.182], [5.137, 6.931, 23.53], [6.829, 1.084, 16.035], [6.886, 9.327, 21.521], [10.386, 4.078, 21.523], [7.295, 0.024, 17.69], [8.3, 6.664, 18.432], [9.268, 0.935, 18.082], [6.888, 8.076, 23.105], [1.539, 10.22, 19.946], [6.457, 0.993, 13.862], [5.133, 4.122, 23.478], [8.633, 4.123, 23.48], [10.364, 7.102, 18.157], [6.887, 1.354, 21.718], [10.311, 2.509, 18.617], [8.639, 6.931, 23.53], [5.137, 0.241, 22.005], [8.663, 8.23, 19.65], [2.229, 8.06, 18.579], [3.386, 4.077, 21.52], [3.223, 5.657, 18.787], [6.986, 9.524, 19.459], [1.636, 0.242, 22.002], [4.948, 5.718, 19.81], [5.136, 5.492, 22.006], [5.136, 9.371, 23.478], [8.635, 0.242, 22.005], [6.886, 4.076, 21.522], [1.578, 9.861, 15.584], [3.318, 9.787, 19.134], [1.635, 9.372, 23.476], [0.675, 2.51, 13.471], [8.921, 5.35, 19.807], [3.387, 9.326, 21.521], [10.387, 2.827, 23.106], [1.053, 8.196, 16.704], [1.636, 5.492, 22.006], [1.636, 6.931, 23.53], [10.34, 4.773, 14.362], [5.001, 1.597, 16.242], [4.71, 8.421, 13.486], [9.121, 0.553, 15.827], [3.042, 2.758, 17.354], [10.349, 4.043, 12.971], [0.423, 0.976, 14.78], [8.757, 9.015, 15.004], [1.399, 4.565, 12.375], [7.717, 7.183, 16.432], [5.588, 4.645, 18.898], [3.474, 0.17, 15.913], [8.341, 7.204, 13.618], [6.214, 9.87, 13.95], [7.688, 7.564, 10.949], [7.496, 4.476, 15.45], [2.32, 2.102, 15.454], [9.976, 9.946, 13.469], [1.822, 4.411, 17.771]]}, "structure_after_r2SCAN": {"cell_angstrom": [10.5, 10.5, 29.0], "elements": "O O Si O O O O O O O Si O O O Si Si O O Si Si O O Si Si O O Si O Si Si O Si Si Si Si Si O Si Si O Si O Si O O O O O Si O O O O O O Si O O O O O O O Si O O Si O O O O O Hf O O Hf O O O O O Hf Hf Hf O Hf O O O O Hf O O O Hf O O Hf Hf O O O O O O O Hf O O O Hf Hf Hf O O O O O O O O Hf O O O Hf Hf Hf O Hf O Hf O O Hf O O O O Hf Hf Hf O O O Be O In Be In In O O Be In O Be O O O O O", "tags": "010111010010110100001001011111000111000000000101000011110111110111111000211212212211112222212211112211211212211121122121221121121222211211221221111111111111111111", "positions_angstrom": [[8.918, 8.432, 8.648], [6.728, 9.837, 15.365], [9.775, 1.052, 7.415], [7.739, 10.146, 10.41], [9.939, 8.802, 11.037], [5.563, 0.939, 11.39], [4.837, 8.443, 8.246], [9.051, 4.335, 12.059], [6.283, 1.078, 8.862], [0.777, 1.049, 6.828], [4.812, 6.399, 11.79], [5.702, 6.305, 5.818], [0.667, 0.54, 11.366], [4.988, 6.638, 10.228], [7.134, 6.383, 6.69], [0.243, 9.688, 12.109], [3.78, 4.45, 5.563], [2.109, 9.531, 5.703], [1.842, 8.138, 6.544], [5.511, 2.351, 8.217], [4.531, 10.316, 13.678], [2.535, 3.349, 7.517], [4.111, 5.93, 6.214], [8.904, 3.476, 10.732], [6.579, 3.515, 7.994], [1.672, 8.932, 12.358], [0.497, 1.527, 10.135], [3.793, 5.17, 11.949], [2.704, 8.301, 11.316], [8.563, 8.771, 10.19], [4.159, 5.885, 7.838], [8.142, 3.76, 7.716], [2.794, 3.078, 9.086], [3.697, 6.61, 15.502], [2.32, 5.314, 11.161], [7.89, 4.525, 16.947], [8.94, 2.442, 7.115], [2.239, 0.499, 6.401], [9.228, 8.556, 7.058], [8.087, 7.658, 6.288], [5.133, 6.892, 8.681], [8.111, 5.044, 6.691], [3.501, 2.99, 6.252], [4.367, 2.756, 9.286], [4.866, 2.257, 6.742], [10.424, 2.916, 10.603], [2.849, 6.98, 5.895], [6.179, 6.306, 12.583], [3.508, 9.333, 8.576], [3.264, 0.193, 7.682], [6.653, 6.576, 8.233], [2.259, 8.384, 8.113], [6.35, 8.867, 12.962], [2.159, 6.883, 10.744], [3.513, 5.163, 14.816], [5.075, 1.254, 12.91], [0.204, 7.961, 6.601], [2.358, 4.427, 9.84], [7.778, 2.263, 10.821], [4.013, 7.824, 12.256], [3.983, 2.41, 13.064], [3.021, 1.215, 17.893], [8.663, 4.085, 9.227], [6.867, 1.001, 10.401], [3.265, 9.35, 10.201], [6.98, 5.292, 18.046], [7.247, 7.557, 12.528], [1.976, 1.787, 9.562], [4.712, 7.717, 14.763], [9.102, 10.183, 6.806], [2.8, 1.732, 5.47], [9.939, 0.973, 9.035], [10.501, 8.612, 23.051], [5.271, 10.81, 19.769], [4.44, 4.306, 18.408], [7.0, 3.364, 23.054], [1.643, 6.059, 19.886], [1.753, 4.658, 23.426], [3.5, 1.889, 21.664], [6.521, 8.246, 18.514], [10.499, 9.864, 21.468], [3.501, 3.363, 23.052], [5.817, 8.248, 16.647], [0.307, 9.135, 19.546], [10.271, 7.926, 15.442], [9.197, 6.154, 15.079], [8.751, 2.219, 23.478], [3.5, 7.14, 21.666], [7.002, 7.139, 21.666], [8.749, 9.908, 23.426], [8.751, 6.027, 21.953], [8.72, 0.785, 19.783], [10.502, 7.142, 21.662], [1.75, 2.217, 23.476], [2.566, 3.656, 13.812], [9.351, 5.314, 17.196], [4.466, 9.599, 17.161], [0.171, 4.873, 19.066], [3.501, 8.613, 23.053], [5.25, 2.217, 23.477], [10.514, 10.183, 17.823], [2.291, 7.291, 15.769], [10.5, 1.89, 21.665], [4.456, 6.659, 16.979], [7.948, 2.905, 17.074], [5.251, 7.467, 23.478], [6.929, 1.46, 15.95], [7.0, 9.863, 21.469], [10.5, 4.614, 21.471], [7.389, 0.454, 17.631], [8.399, 7.131, 18.407], [9.362, 1.377, 18.017], [7.002, 8.612, 23.053], [1.644, 10.708, 19.894], [6.498, 1.251, 13.772], [5.246, 4.658, 23.426], [8.747, 4.659, 23.428], [10.448, 7.548, 18.121], [7.001, 1.89, 21.666], [10.365, 2.961, 18.592], [8.753, 7.467, 23.478], [5.25, 0.777, 21.953], [8.77, 8.705, 19.608], [2.312, 8.516, 18.582], [3.5, 4.613, 21.468], [3.338, 6.034, 18.824], [7.09, 9.994, 19.415], [1.749, 0.777, 21.95], [5.092, 6.172, 19.767], [5.25, 6.027, 21.953], [5.25, 9.907, 23.426], [8.749, 0.778, 21.953], [7.0, 4.612, 21.47], [1.694, 10.2, 15.517], [3.425, 10.227, 19.139], [1.749, 9.908, 23.424], [0.753, 2.724, 13.416], [9.014, 5.83, 19.773], [3.501, 9.862, 21.468], [10.501, 3.363, 23.054], [1.161, 8.565, 16.7], [1.75, 6.028, 21.953], [1.749, 7.467, 23.478], [10.432, 4.993, 14.306], [5.097, 1.96, 16.138], [4.764, 8.655, 13.468], [9.174, 0.886, 15.754], [3.145, 3.174, 17.337], [10.403, 4.187, 12.95], [0.466, 1.199, 14.694], [8.782, 9.279, 15.121], [1.404, 4.745, 12.314], [7.84, 7.643, 16.388], [5.706, 5.056, 18.884], [3.558, 0.553, 15.901], [8.416, 7.419, 13.604], [6.266, 10.133, 13.928], [7.682, 7.646, 10.966], [7.595, 4.922, 15.418], [2.374, 2.487, 15.452], [9.984, 10.083, 13.47], [1.935, 4.804, 17.807]]}, "run_times": ["melt and quench of 2 cells with the learned potential PET-MAD, 64 runs (162 atoms): 2,107 to 5,176 s each on 4 vCPUs (AMD EPYC, Intel Xeon).", "r²SCAN relaxation, 128 runs (162 atoms): 114 to 849 s each on 16 vCPUs (AMD EPYC, Intel Xeon).", "HSE06 single point, 4 runs (162 atoms): 663 to 802 s each on 16 vCPUs (Intel Xeon)."]}